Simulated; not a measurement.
{"formula": "AgZnPS4", "space_group": "Pna2_1", "property": "shifts of the vibrations at Γ with pressure", "method": {"name": "harmonic modes at Γ, from force constants by perturbation theory in r²SCAN, in cells with 2% less and more volume, with the shape and atoms relaxed", "program": "The DFT code, with our own scripts for the modes and their slopes", "known_error": "In our tests on 14 insulators without moments, half of 62 measured slopes, all under 10 cm⁻¹ per GPa, were met within 0.4, and nine in ten within 1.1."}, "notes": ["A Grüneisen parameter is −d ln ν/d ln V, and a slope is that times the frequency over the bulk modulus, both at zero pressure and 0 K.", "Under 50 cm⁻¹ neither a Grüneisen parameter nor a slope counts as a value, since a small error in the forces can change them much.", "In our tests, two codes' Grüneisen parameters differed by up to 0.15 for lines above 170 cm⁻¹, and mostly by up to 0.4 for those from 90 to 150, and none under 90 was compared. For a line near 90 cm⁻¹ that pressure softens fast, they were −5.9 and −4.4.", "Polar modes are taken at their transverse frequencies.", "The remaining notes are on the crystal's structure and ground state.", "r²SCAN puts Cu's and Ag's filled d levels too high, so such a compound's gap is typically 0.6 to 1.1 eV too narrow, and can close."], "values": {"highest_mode_slope_cm-1_per_GPa": 6.2, "highest_mode_gruneisen_parameter": 0.45, "least_gruneisen_parameter_of_modes_from_50_cm-1": -0.1, "modes": [{"frequency_cm-1": 38, "symmetry": "B1", "allowed_in": "Raman and infrared", "gruneisen_parameter": null, "slope_cm-1_per_GPa": null, "kinetic_energy_and_motion": "Ag 80%, S 15%"}, {"frequency_cm-1": 39, "symmetry": "A2", "allowed_in": "Raman", "gruneisen_parameter": null, "slope_cm-1_per_GPa": null, "kinetic_energy_and_motion": "Ag 85%"}, {"frequency_cm-1": 39, "symmetry": "A1", "allowed_in": "Raman and infrared", "gruneisen_parameter": null, "slope_cm-1_per_GPa": null, "kinetic_energy_and_motion": "Ag 83%"}, {"frequency_cm-1": 42, "symmetry": "A2", "allowed_in": "Raman", "gruneisen_parameter": null, "slope_cm-1_per_GPa": null, "kinetic_energy_and_motion": "Ag 55%, S 24%"}, {"frequency_cm-1": 48, "symmetry": "B2", "allowed_in": "Raman and infrared", "gruneisen_parameter": null, "slope_cm-1_per_GPa": null, "kinetic_energy_and_motion": "Ag 71%"}, {"frequency_cm-1": 55, "symmetry": "A2", "allowed_in": "Raman", "gruneisen_parameter": 1.1, "slope_cm-1_per_GPa": 1.5, "kinetic_energy_and_motion": "Ag 84%"}, {"frequency_cm-1": 55, "symmetry": "A1", "allowed_in": "Raman and infrared", "gruneisen_parameter": 1.1, "slope_cm-1_per_GPa": 1.6, "kinetic_energy_and_motion": "Ag 83%"}, {"frequency_cm-1": 59, "symmetry": "B2", "allowed_in": "Raman and infrared", "gruneisen_parameter": 0.7, "slope_cm-1_per_GPa": 1.0, "kinetic_energy_and_motion": "Ag 60%, S 26%"}, {"frequency_cm-1": 62, "symmetry": "B1", "allowed_in": "Raman and infrared", "gruneisen_parameter": 1.4, "slope_cm-1_per_GPa": 2.2, "kinetic_energy_and_motion": "Ag 83%"}, {"frequency_cm-1": 63, "symmetry": "B2", "allowed_in": "Raman and infrared", "gruneisen_parameter": 1.3, "slope_cm-1_per_GPa": 1.9, "kinetic_energy_and_motion": "Ag 81%"}, {"frequency_cm-1": 69, "symmetry": "B1", "allowed_in": "Raman and infrared", "gruneisen_parameter": 0.6, "slope_cm-1_per_GPa": 1.0, "kinetic_energy_and_motion": "Ag 45%, Zn 30%, S 21%"}, {"frequency_cm-1": 70, "symmetry": "A2", "allowed_in": "Raman", "gruneisen_parameter": 0.2, "slope_cm-1_per_GPa": 0.4, "kinetic_energy_and_motion": "Zn 42%, S 38%, Ag 20%"}, {"frequency_cm-1": 74, "symmetry": "A1", "allowed_in": "Raman and infrared", "gruneisen_parameter": 1.0, "slope_cm-1_per_GPa": 1.9, "kinetic_energy_and_motion": "Ag 37%, Zn 32%, S 30%"}, {"frequency_cm-1": 75, "symmetry": "A1", "allowed_in": "Raman and infrared", "gruneisen_parameter": -0.1, "slope_cm-1_per_GPa": -0.3, "kinetic_energy_and_motion": "Zn 53%, S 27%, Ag 17%"}, {"frequency_cm-1": 77, "symmetry": "B2", "allowed_in": "Raman and infrared", "gruneisen_parameter": 0.9, "slope_cm-1_per_GPa": 1.7, "kinetic_energy_and_motion": "Zn 49%, S 29%, Ag 17%"}, {"frequency_cm-1": 77, "symmetry": "B1", "allowed_in": "Raman and infrared", "gruneisen_parameter": 0.8, "slope_cm-1_per_GPa": 1.4, "kinetic_energy_and_motion": "S 42%, Zn 34%, Ag 19%"}, {"frequency_cm-1": 87, "symmetry": "A1", "allowed_in": "Raman and infrared", "gruneisen_parameter": 0.6, "slope_cm-1_per_GPa": 1.2, "kinetic_energy_and_motion": "Zn 65%, S 27%"}, {"frequency_cm-1": 89, "symmetry": "A2", "allowed_in": "Raman", "gruneisen_parameter": 0.8, "slope_cm-1_per_GPa": 1.7, "kinetic_energy_and_motion": "Zn 52%, S 34%"}, {"frequency_cm-1": 95, "symmetry": "B1", "allowed_in": "Raman and infrared", "gruneisen_parameter": 0.7, "slope_cm-1_per_GPa": 1.5, "kinetic_energy_and_motion": "Zn 68%, S 26%"}, {"frequency_cm-1": 108, "symmetry": "B2", "allowed_in": "Raman and infrared", "gruneisen_parameter": 0.7, "slope_cm-1_per_GPa": 1.7, "kinetic_energy_and_motion": "Zn 76%, S 20%"}, {"frequency_cm-1": 114, "symmetry": "A2", "allowed_in": "Raman", "gruneisen_parameter": 0.9, "slope_cm-1_per_GPa": 2.4, "kinetic_energy_and_motion": "Zn 46%, S 37%"}, {"frequency_cm-1": 119, "symmetry": "A1", "allowed_in": "Raman and infrared", "gruneisen_parameter": 1.1, "slope_cm-1_per_GPa": 3.2, "kinetic_energy_and_motion": "S 63%, P 20%; shifts PS₄ groups"}, {"frequency_cm-1": 123, "symmetry": "B1", "allowed_in": "Raman and infrared", "gruneisen_parameter": 0.8, "slope_cm-1_per_GPa": 2.4, "kinetic_energy_and_motion": "S 46%, Zn 37%"}, {"frequency_cm-1": 129, "symmetry": "B2", "allowed_in": "Raman and infrared", "gruneisen_parameter": 1.2, "slope_cm-1_per_GPa": 3.7, "kinetic_energy_and_motion": "S 60%, P 19%, Zn 16%; shifts PS₄ groups"}, {"frequency_cm-1": 132, "symmetry": "A2", "allowed_in": "Raman", "gruneisen_parameter": 0.5, "slope_cm-1_per_GPa": 1.7, "kinetic_energy_and_motion": "Zn 41%, S 41%"}, {"frequency_cm-1": 148, "symmetry": "A2", "allowed_in": "Raman", "gruneisen_parameter": 1.5, "slope_cm-1_per_GPa": 5.3, "kinetic_energy_and_motion": "S 68%"}, {"frequency_cm-1": 151, "symmetry": "A1", "allowed_in": "Raman and infrared", "gruneisen_parameter": 1.3, "slope_cm-1_per_GPa": 4.8, "kinetic_energy_and_motion": "S 53%, Zn 28%, P 16%"}, {"frequency_cm-1": 156, "symmetry": "B1", "allowed_in": "Raman and infrared", "gruneisen_parameter": 1.8, "slope_cm-1_per_GPa": 7.0, "kinetic_energy_and_motion": "S 62%, Zn 18%"}, {"frequency_cm-1": 159, "symmetry": "B2", "allowed_in": "Raman and infrared", "gruneisen_parameter": 1.4, "slope_cm-1_per_GPa": 5.6, "kinetic_energy_and_motion": "S 63%, Zn 20%"}, {"frequency_cm-1": 161, "symmetry": "A2", "allowed_in": "Raman", "gruneisen_parameter": 1.9, "slope_cm-1_per_GPa": 7.4, "kinetic_energy_and_motion": "S 66%, P 17%, Ag 15%; shifts PS₄ groups"}, {"frequency_cm-1": 168, "symmetry": "A1", "allowed_in": "Raman and infrared", "gruneisen_parameter": 2.1, "slope_cm-1_per_GPa": 8.7, "kinetic_energy_and_motion": "S 72%"}, {"frequency_cm-1": 169, "symmetry": "B2", "allowed_in": "Raman and infrared", "gruneisen_parameter": 1.2, "slope_cm-1_per_GPa": 5.1, "kinetic_energy_and_motion": "S 56%, Zn 20%, P 17%"}, {"frequency_cm-1": 169, "symmetry": "B1", "allowed_in": "Raman and infrared", "gruneisen_parameter": 1.1, "slope_cm-1_per_GPa": 4.7, "kinetic_energy_and_motion": "S 65%, P 19%"}, {"frequency_cm-1": 170, "symmetry": "A2", "allowed_in": "Raman", "gruneisen_parameter": 1.33, "slope_cm-1_per_GPa": 5.5, "kinetic_energy_and_motion": "S 64%, Zn 20%"}, {"frequency_cm-1": 173, "symmetry": "A1", "allowed_in": "Raman and infrared", "gruneisen_parameter": 1.04, "slope_cm-1_per_GPa": 4.4, "kinetic_energy_and_motion": "S 66%, P 16%, Zn 15%"}, {"frequency_cm-1": 177, "symmetry": "B1", "allowed_in": "Raman and infrared", "gruneisen_parameter": 1.56, "slope_cm-1_per_GPa": 6.7, "kinetic_energy_and_motion": "S 83%; turns PS₄ groups"}, {"frequency_cm-1": 181, "symmetry": "B2", "allowed_in": "Raman and infrared", "gruneisen_parameter": 1.33, "slope_cm-1_per_GPa": 5.9, "kinetic_energy_and_motion": "S 73%, Zn 16%; turns PS₄ groups"}, {"frequency_cm-1": 215, "symmetry": "A2", "allowed_in": "Raman", "gruneisen_parameter": 1.0, "slope_cm-1_per_GPa": 5.2, "kinetic_energy_and_motion": "S 91%; bends PS₄ groups"}, {"frequency_cm-1": 216, "symmetry": "A1", "allowed_in": "Raman and infrared", "gruneisen_parameter": 1.06, "slope_cm-1_per_GPa": 5.6, "kinetic_energy_and_motion": "S 91%; bends PS₄ groups"}, {"frequency_cm-1": 222, "symmetry": "B2", "allowed_in": "Raman and infrared", "gruneisen_parameter": 1.03, "slope_cm-1_per_GPa": 5.5, "kinetic_energy_and_motion": "S 90%; turns PS₄ groups"}, {"frequency_cm-1": 222, "symmetry": "B2", "allowed_in": "Raman and infrared", "gruneisen_parameter": 0.92, "slope_cm-1_per_GPa": 5.0, "kinetic_energy_and_motion": "S 86%; bends PS₄ groups"}, {"frequency_cm-1": 225, "symmetry": "B1", "allowed_in": "Raman and infrared", "gruneisen_parameter": 0.98, "slope_cm-1_per_GPa": 5.4, "kinetic_energy_and_motion": "S 83%; turns PS₄ groups"}, {"frequency_cm-1": 225, "symmetry": "A1", "allowed_in": "Raman and infrared", "gruneisen_parameter": 0.86, "slope_cm-1_per_GPa": 4.7, "kinetic_energy_and_motion": "S 85%"}, {"frequency_cm-1": 228, "symmetry": "B1", "allowed_in": "Raman and infrared", "gruneisen_parameter": 1.14, "slope_cm-1_per_GPa": 6.3, "kinetic_energy_and_motion": "S 87%; bends PS₄ groups"}, {"frequency_cm-1": 228, "symmetry": "A2", "allowed_in": "Raman", "gruneisen_parameter": 0.89, "slope_cm-1_per_GPa": 4.9, "kinetic_energy_and_motion": "S 85%"}, {"frequency_cm-1": 239, "symmetry": "A1", "allowed_in": "Raman and infrared", "gruneisen_parameter": 0.94, "slope_cm-1_per_GPa": 5.5, "kinetic_energy_and_motion": "S 64%, Zn 27%; stretches Zn–S"}, {"frequency_cm-1": 240, "symmetry": "B2", "allowed_in": "Raman and infrared", "gruneisen_parameter": 0.97, "slope_cm-1_per_GPa": 5.6, "kinetic_energy_and_motion": "S 78%; bends PS₄ groups"}, {"frequency_cm-1": 245, "symmetry": "A2", "allowed_in": "Raman", "gruneisen_parameter": 1.04, "slope_cm-1_per_GPa": 6.2, "kinetic_energy_and_motion": "S 68%, Zn 21%; stretches Zn–S"}, {"frequency_cm-1": 247, "symmetry": "B1", "allowed_in": "Raman and infrared", "gruneisen_parameter": 0.81, "slope_cm-1_per_GPa": 4.9, "kinetic_energy_and_motion": "S 70%, Zn 19%; stretches Zn–S"}, {"frequency_cm-1": 273, "symmetry": "B2", "allowed_in": "Raman and infrared", "gruneisen_parameter": 0.64, "slope_cm-1_per_GPa": 4.2, "kinetic_energy_and_motion": "S 85%; stretches Zn–S"}, {"frequency_cm-1": 273, "symmetry": "A2", "allowed_in": "Raman", "gruneisen_parameter": 0.57, "slope_cm-1_per_GPa": 3.8, "kinetic_energy_and_motion": "S 91%; bends PS₄ groups"}, {"frequency_cm-1": 275, "symmetry": "B1", "allowed_in": "Raman and infrared", "gruneisen_parameter": 0.49, "slope_cm-1_per_GPa": 3.3, "kinetic_energy_and_motion": "S 83%; stretches Zn–S"}, {"frequency_cm-1": 280, "symmetry": "A1", "allowed_in": "Raman and infrared", "gruneisen_parameter": 0.63, "slope_cm-1_per_GPa": 4.3, "kinetic_energy_and_motion": "S 87%; bends PS₄ groups"}, {"frequency_cm-1": 287, "symmetry": "A1", "allowed_in": "Raman and infrared", "gruneisen_parameter": 0.72, "slope_cm-1_per_GPa": 5.0, "kinetic_energy_and_motion": "S 91%; bends PS₄ groups"}, {"frequency_cm-1": 290, "symmetry": "B2", "allowed_in": "Raman and infrared", "gruneisen_parameter": 0.71, "slope_cm-1_per_GPa": 5.0, "kinetic_energy_and_motion": "S 88%; bends PS₄ groups"}, {"frequency_cm-1": 292, "symmetry": "A2", "allowed_in": "Raman", "gruneisen_parameter": 0.8, "slope_cm-1_per_GPa": 5.7, "kinetic_energy_and_motion": "S 89%; bends PS₄ groups"}, {"frequency_cm-1": 293, "symmetry": "B1", "allowed_in": "Raman and infrared", "gruneisen_parameter": 0.76, "slope_cm-1_per_GPa": 5.4, "kinetic_energy_and_motion": "S 88%; bends PS₄ groups"}, {"frequency_cm-1": 314, "symmetry": "B1", "allowed_in": "Raman and infrared", "gruneisen_parameter": 0.61, "slope_cm-1_per_GPa": 4.7, "kinetic_energy_and_motion": "S 85%; bends PS₄ groups"}, {"frequency_cm-1": 314, "symmetry": "B2", "allowed_in": "Raman and infrared", "gruneisen_parameter": 0.53, "slope_cm-1_per_GPa": 4.0, "kinetic_energy_and_motion": "S 86%; bends PS₄ groups"}, {"frequency_cm-1": 320, "symmetry": "A2", "allowed_in": "Raman", "gruneisen_parameter": 0.59, "slope_cm-1_per_GPa": 4.6, "kinetic_energy_and_motion": "S 81%; bends PS₄ groups"}, {"frequency_cm-1": 320, "symmetry": "A1", "allowed_in": "Raman and infrared", "gruneisen_parameter": 0.61, "slope_cm-1_per_GPa": 4.7, "kinetic_energy_and_motion": "S 79%, Zn 16%; bends PS₄ groups"}, {"frequency_cm-1": 333, "symmetry": "A1", "allowed_in": "Raman and infrared", "gruneisen_parameter": 0.5, "slope_cm-1_per_GPa": 4.0, "kinetic_energy_and_motion": "S 88%; bends PS₄ groups"}, {"frequency_cm-1": 333, "symmetry": "B1", "allowed_in": "Raman and infrared", "gruneisen_parameter": 0.47, "slope_cm-1_per_GPa": 3.8, "kinetic_energy_and_motion": "S 88%; bends PS₄ groups"}, {"frequency_cm-1": 337, "symmetry": "A2", "allowed_in": "Raman", "gruneisen_parameter": 0.42, "slope_cm-1_per_GPa": 3.5, "kinetic_energy_and_motion": "S 86%; bends PS₄ groups"}, {"frequency_cm-1": 339, "symmetry": "B2", "allowed_in": "Raman and infrared", "gruneisen_parameter": 0.5, "slope_cm-1_per_GPa": 4.1, "kinetic_energy_and_motion": "S 84%; bends PS₄ groups"}, {"frequency_cm-1": 405, "symmetry": "B1", "allowed_in": "Raman and infrared", "gruneisen_parameter": 0.38, "slope_cm-1_per_GPa": 3.7, "kinetic_energy_and_motion": "S 99%; stretches P–S symmetrically"}, {"frequency_cm-1": 406, "symmetry": "A2", "allowed_in": "Raman", "gruneisen_parameter": 0.39, "slope_cm-1_per_GPa": 3.8, "kinetic_energy_and_motion": "S 99%; stretches P–S symmetrically"}, {"frequency_cm-1": 408, "symmetry": "B2", "allowed_in": "Raman and infrared", "gruneisen_parameter": 0.38, "slope_cm-1_per_GPa": 3.8, "kinetic_energy_and_motion": "S 98%; stretches P–S symmetrically"}, {"frequency_cm-1": 409, "symmetry": "A1", "allowed_in": "Raman and infrared", "gruneisen_parameter": 0.38, "slope_cm-1_per_GPa": 3.8, "kinetic_energy_and_motion": "S 99%; stretches P–S symmetrically"}, {"frequency_cm-1": 498, "symmetry": "A1", "allowed_in": "Raman and infrared", "gruneisen_parameter": 0.51, "slope_cm-1_per_GPa": 6.2, "kinetic_energy_and_motion": "P 59%, S 41%; stretches P–S antisymmetrically"}, {"frequency_cm-1": 505, "symmetry": "A2", "allowed_in": "Raman", "gruneisen_parameter": 0.48, "slope_cm-1_per_GPa": 6.0, "kinetic_energy_and_motion": "P 61%, S 39%; stretches P–S antisymmetrically"}, {"frequency_cm-1": 510, "symmetry": "A1", "allowed_in": "Raman and infrared", "gruneisen_parameter": 0.58, "slope_cm-1_per_GPa": 7.2, "kinetic_energy_and_motion": "P 61%, S 38%; stretches P–S antisymmetrically"}, {"frequency_cm-1": 510, "symmetry": "B1", "allowed_in": "Raman and infrared", "gruneisen_parameter": 0.47, "slope_cm-1_per_GPa": 5.8, "kinetic_energy_and_motion": "P 63%, S 37%; stretches P–S antisymmetrically"}, {"frequency_cm-1": 511, "symmetry": "B2", "allowed_in": "Raman and infrared", "gruneisen_parameter": 0.39, "slope_cm-1_per_GPa": 4.9, "kinetic_energy_and_motion": "P 62%, S 38%; stretches P–S antisymmetrically"}, {"frequency_cm-1": 513, "symmetry": "B2", "allowed_in": "Raman and infrared", "gruneisen_parameter": 0.59, "slope_cm-1_per_GPa": 7.3, "kinetic_energy_and_motion": "P 62%, S 38%; stretches P–S antisymmetrically"}, {"frequency_cm-1": 525, "symmetry": "A2", "allowed_in": "Raman", "gruneisen_parameter": 0.55, "slope_cm-1_per_GPa": 7.0, "kinetic_energy_and_motion": "P 61%, S 39%; stretches P–S antisymmetrically"}, {"frequency_cm-1": 533, "symmetry": "A1", "allowed_in": "Raman and infrared", "gruneisen_parameter": 0.43, "slope_cm-1_per_GPa": 5.5, "kinetic_energy_and_motion": "P 64%, S 36%; stretches P–S antisymmetrically"}, {"frequency_cm-1": 534, "symmetry": "B1", "allowed_in": "Raman and infrared", "gruneisen_parameter": 0.52, "slope_cm-1_per_GPa": 6.8, "kinetic_energy_and_motion": "P 64%, S 36%; stretches P–S antisymmetrically"}, {"frequency_cm-1": 540, "symmetry": "A2", "allowed_in": "Raman", "gruneisen_parameter": 0.39, "slope_cm-1_per_GPa": 5.1, "kinetic_energy_and_motion": "P 64%, S 36%; stretches P–S antisymmetrically"}, {"frequency_cm-1": 561, "symmetry": "B1", "allowed_in": "Raman and infrared", "gruneisen_parameter": 0.4, "slope_cm-1_per_GPa": 5.4, "kinetic_energy_and_motion": "P 65%, S 35%; stretches P–S antisymmetrically"}, {"frequency_cm-1": 566, "symmetry": "B2", "allowed_in": "Raman and infrared", "gruneisen_parameter": 0.45, "slope_cm-1_per_GPa": 6.2, "kinetic_energy_and_motion": "P 63%, S 37%; stretches P–S antisymmetrically"}], "bulk_modulus_GPa": 41, "percent_change_of_axes_for_1_percent_of_volume": {"a": 0.39, "b": 0.32, "c": 0.3}}, "structure": {"cell": {"a": 12.589, "b": 7.609, "c": 6.117}, "sites": [["Ag", "4a", 0.0731, 0.2195, 0], ["Zn", "4a", 0.1589, 0.4846, 0.4966], ["P", "4a", 0.0952, 0.7314, 0.9945], ["S", "4a", 0.0624, 0.2326, 0.4133], ["S", "4a", 0.113, 0.7482, 0.3295], ["S", "4a", 0.168, 0.9465, 0.8549], ["S", "4a", 0.1696, 0.5099, 0.881]], "relaxed_in": "r²SCAN", "starting_structure": "a measured one from the Crystallography Open Database"}, "ground_state": {"method": "r²SCAN", "program": "dft", "energy_above_hull_meV_per_atom": 0, "magnetic_order": "none"}, "notes_on_the_results": {"notes": ["A separate calculation of its harmonic spectrum, by frozen waves, found no imaginary mode at its own wavevectors."]}, "run_times": {"this_property": ["r²SCAN relaxation in a fixed cell, 6 runs (28 atoms, 90 k-points): from 54 s (4 steps) to 1.7 min (6 steps) on 16 vCPUs (AMD EPYC), summing to 7.3 min.", "r²SCAN DFPT Γ-point phonons with their ground state, 3 runs (28 atoms, 36 k-points): 3.1 to 6.0 min each on 16 vCPUs (Intel Xeon), summing to 13 min.", "Together these used 5.3 vCPU-hours."]}}